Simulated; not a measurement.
{"film": "TiSi2", "face": "C49-TiSi₂(021)", "precursor": "TiI4", "co_reactants": ["SiCl4", "H2"], "about": "A calculated cycle of thermal atomic layer deposition (ALD), in growth on one face of the film itself, so it says nothing of nucleation on another material. Its values are calculated, and use a measurement only where they say so. The precursor and the process may never have been tried, and volatility wasn't calculated. * marks an adsorbed species, (g) a gas and (s) a solid. Formulas show which atoms are joined, and no multiple bonds.", "caveat": "In rev-vdW-DF2's tests of this slab with Cl, CO and an adatom, a finer k-mesh than the energies' moved an energy of adsorption by up to 0.010 eV (0.7%), a wider cell (where the site was the same) by 0.01 eV (0.8%), and more held layers by 0.04 eV (3.3%), where the percentages are of those energies' mean size. By rev-vdW-DF2's static energies this ending would take up more Si even at the film's Si-poor limit, so a lone fragment here binds to a face that would probably be partly covered. The solid TiSi2 of a cycle's reactions is the usual form, against which this one's static energy is -0.015 eV an atom in rev-vdW-DF2. The film is taken to be this form of the crystal, though it may grow in another, or be amorphous.", "series": ["Thermal ALD on C49-TiSi₂(021) with SiCl4 and then H2, in which the metal's precursor changes", "Thermal ALD on C49-TiSi₂(021) from TiI4, in which the co-reactant changes", "Thermal ALD from TiI4 and SiCl4 and then H2, in which the film or its face changes"], "conditions": "TiI4 at 10 Pa for 2 s, then SiCl4 at 100 Pa for 10 s, then H2 at 100 Pa for 10 s, each followed by 5 s in vacuum.", "method": {"slab": "The slab was cut from the crystal at rev-vdW-DF2's lattice (a = 3.537, b = 13.585, c = 3.572 Å), and is 8.6 Å thick, with its lowest 56% of atoms held and Si outermost. In rev-vdW-DF2 it had the lowest surface energy, by only 0.1%, of 34 endings of 9 low-index faces that aren't polar, each in its smallest cell, at chemical potentials midway between those of the film's equilibria with its two neighbouring solids.", "dft": "Plane-wave PAW DFT in our DFT code. Each adsorbed fragment and each step was calculated alone on a slab about 11 to 14 Å wide. Learned potentials proposed poses and paths, and rev-vdW-DF2 gave the structures and the adsorbates' harmonic vibrations. r²SCAN+rVV10, optB88-vdW and RPBE are single points on those. optB88-vdW is close kin to rev-vdW-DF2, so their agreement shows little. RPBE has no dispersion, and can leave a molecule unbound on those structures, which acts as a false barrier to its landing, so its kinetics means little for bulky precursors.", "network": "The steps were listed by rule: the loss of each ligand, the scissions of small fragments, chosen transfers of H and of ligands, and the ways to volatile products. A step outside that list may be faster. A metal complex or silane that any of our cycles doses is taken only in the pose in which it lands, even where a step makes it on the face. Some have a form that is lower by 0.2 to about 2 eV, so such a step can be far too slow.", "rates": "Harmonic transition-state theory, on the adsorbates' own modes less a saddle's lowest, with those under 50 cm⁻¹ raised to that, and ideal gases with their full entropy. There's no tunnelling, and equivalent paths count once. Diffusion and a molecule's landing in its adsorbed state are assumed to have no barrier. An atom joins or leaves a solid, with no barrier, as a bare adatom. On a flat face a lone one usually lies well above the solid, so the last ligand may leave more easily at a real step or island. A metal atom can also do so with one of the face's O, as at a kink, and in a further run with one halogen. Either can give etching, which may or may not be real. Where DFT's layers of a compound film's own elements, or of Al or Zn, gather into islands, atoms also pass straight between those and the solids, which can speed etching as well as growth, though a step's values are a lone adatom's. Other atoms first have to leave theirs.", "simulation": "Our own mean-field rate equations, with 15 sites a nm² and nothing fitted to measurements, ran from the clean face for up to 100 cycles. Residues can go on building up for thousands, so even a growth that isn't marked as still changing may later fall, or stop. By-products never return, one with a metal, Si or B but no C or H leaves no faster than its vapour pressure in that functional allows (where it isn't also a reactant, and the calculated solids and 100 Pa of O2 can make it up; RPBE's is often many powers of ten above the others', and can give false etching), and the face keeps its structure. In a cycle, residues stay on top and block the face, and a solid that their chemical potentials favour is only noted. The precursor was also run by itself, on the steps that all its cycles on this face share, and once more with its metal's carbides, nitrides, oxides and phosphides free to grow and one atomic layer of the film within reach. Any carbon of its own can also become graphite, with no barrier, in a third such run, and in no other. In those three its own O, and its N except on a nitride, are crowded as its other fragments are. No other solid has a surface of its own, so the model can miss the growth of an oxide that ends a real window. The cycles ended sooner only where they repeated exactly, or were very slow to integrate. Any others are marked as still changing if their deposit varied by over 5% plus 0.005 atoms a nm² in the last 30, unless they swing. A swing's mean can depend on the time steps. The metal and each calculated compound of the film's two elements can grow, with no barrier to nucleation or to mixing, though a bare metal atom reaches a compound only through its pure solid, and one atomic layer of the earlier film can react in each cycle, or in the whole of a reactant's run by itself. Many windows rest on that depth. Si or B that nothing takes up stays adsorbed, so its dose limits itself by assumption. Bare foreign adatoms that are under 1e-20 a site name no solid, unless the face also holds islands of them, or bare carbon chains. A gas whose solids weren't calculated is assumed to have another halide's vapour pressure: TiI3 takes TiBr3's. In rev-vdW-DF2 at 300 °C, 37 pairs of one metal's like chlorides, bromides and iodides, of which at least one was under 100 Pa, differed by a mean 0.8 powers of ten (6% of the free energy of vaporisation), and Mo's and Rh's fluorides by up to 4.", "crowding": "A fragment's binding weakens as in DFT's layers of it, or of one with the same two or more atoms other than H, and steeply beyond the densest, which a small cell can make too sharp for a large ligand. Any other, and NH3, is raised by the layer's spreading pressure times its van der Waals footprint, and if it's volatile by at most its binding. Any attraction in DFT's layers is left out, unless single atoms gather into islands. A gas with a calculated vapour pressure counts as volatile above 1e-4 Pa, a sharp switch that can itself start or stop the growth. Only this cycle's own layers lend their curves, so another cycle on this face may crowd the same fragment differently. A molecule that may lie on top of the layer takes almost no room, so one that evaporates slowly can pile up past a layer. A metal complex's saddle is raised as its reactants are, and any other by the mean of its two sides. There are no hydrogen bonds between unlike species, so NH3 and H2O are hindered too much. In 5678 of our rev-vdW-DF2 calculations of a fragment or a saddle in a layer of another, made after this rule was chosen, the mean rise was 0.52 eV, and 0.80 eV by this rule, whose mean error was 0.50 eV (77% of the rises' mean size). 40% of those layers were of O, CO, Cl or F, and 75% on pure metals. A full layer can jam, since a step's products need their whole size in it, which can give a false lack of growth. Growth can be very sensitive to those sizes: making one residue 7% smaller cut one cycle's a hundredfold, and giving fragments that differ only in H their own sizes, in place of one, moved some onsets by over 200 K, in several functionals alike. The model also assumes that H crowds only H, that bare metal atoms crowd only each other, that a co-reactant's own O, N, halogen, Si, B, Al or Zn species crowd only each other (but for O beside a halide or oxide precursor), and that all the rest crowd each other. In DFT's layers those groups do crowd each other. The assumption stands in for a real layer's defects and for reactions on top of it, so the groups' amounts can add up to more than a real face holds. One further run has a single group."}, "checks_against_measurements": ["This model missed our pass mark against published processes (70% of each outcome right, and temperatures within 50 K, better than guessing their median and 75% in order). So did an earlier version, whose cases guided its changes. It ran at its own doses, on flat faces, and is fitted to no case, but wasn't built blind to any. Growth counted, self-limited or not, at any temperature that the paper tried, unless one foreign solid stayed favoured. The figures are rev-vdW-DF2's. Its new cases are too few for a pass. Of 6 processes that grew the metal, it grew it in 3, but all of those are just old cases with one more dose. In 6 that grew an oxide or a nitride, it grew no metal, but nothing else either. For 7 precursors, its temperatures of decomposition were a mean 219 K from the published ones (42% of the absolute temperature; +162 K with its sign), or 120 K (23%; +40 K) if their carbon can become graphite, against 85 K for guessing their median. Many of the published ones are only upper bounds, and one is disputed. On the old cases, which are no test of the changes, it grew the metal in 19 of the 24 that did (RPBE in 4, and rev-vdW-DF2 in 2 if every adsorbate crowds every other), and wrongly in 3 of the 11 that didn't. It was off by 78 K (16%; +58 K) in 18 lowest reported temperatures of growth, against 47 K for guessing, and by 267 K (50%; +255 K) in 8 of decomposition, or 126 K (24%; +37 K) with graphite, against 86 K. Temperatures outside 50 to 650 °C count as those ends, and without graphite 9 of the 15 precursors didn't decompose below 650 °C. Most of the processes that grew the metal burn the ligands of Ru, Rh or Ir, and none confirms the model's growth from a chloride, or of a silicide or an aluminide.", "The model also missed our pass mark on published processes for Co, Cu, Ni, Pt, W and four nitrides, with no silicide or aluminide among them. They were listed beforehand, but the model was then changed after runs on closely related cycles, and a few weren't calculated. In rev-vdW-DF2 it grew the metal in 13 of 15 that did (7 if every adsorbate crowds every other, and 4 in RPBE), though two of those were only a Cu precursor's own decomposition. The count stayed at 13 until more of nitrogen's steps were added, which made it 14, but that came after these results had been seen, so the gain is no test. It grew the metal in just 2 of 12 more that had been set aside as poorer tests. It grew a conducting nitride in 2 of 10 that did, and only from 450 °C. Of 28 that gave an oxide, another nitride or nothing, it wrongly grew the conductor in 11 (4 with that crowding), and nothing in 14. With O₂ or O₃ as the only co-reactant, all 12 processes of Co, Cu, Ni and W really gave oxides, but it gave the metal in 7. It was off by a mean 122 K (23% of the absolute temperature; +89 K with its sign) in 11 lowest reported temperatures of growth, most of all on the nitrides, against 79 K for guessing their median. In 11 temperatures of decomposition, many only bounds and none on Cu or Ni, it was off by 264 K (51%; +264 K), or 135 K (26%; +84 K) with graphite, against 66 K. Those figures count as 650 °C the 2 that didn't grow below that, and the 7 that didn't decompose (1 with graphite).", "Against the tabulated enthalpies of 26 whole reactions of 12 precursors (halides, carbonyls and RuO₄), for each molecule of precursor, the mean absolute error was 1.57 eV (47% of the mean size) in rev-vdW-DF2, 1.59 (47%) in r²SCAN+rVV10, 1.94 (57%) in optB88-vdW and 1.76 (52%) in RPBE. Every one was too far uphill in every method, so the methods' spread doesn't show this error. VASP repeated three of them in all but RPBE, and was a further 0.05 to 0.36 eV uphill (2% to 13% of the error). In rev-vdW-DF2, 93 differences between them of over 0.3 eV (5.1 on average) were 15% off, and 95% had the right sign. So rev-vdW-DF2 missed our pass mark (0.5 eV and 15%). For 3 that burn two precursors' ligands, the mean absolute error was 5.53 eV (8.9% of the mean size) in rev-vdW-DF2, 4.46 (7.1%) in r²SCAN+rVV10, 5.67 (9.1%) in optB88-vdW and 4.88 (7.8%) in RPBE. So rev-vdW-DF2 missed our pass mark (the same).", "Against 15 barriers of small molecules on Ru, Rh, Ir and NiAl, derived from measurements (three are those of functionals that match molecular beams, one of them RPBE), the mean absolute error was 0.41 eV (46% of the mean size) in rev-vdW-DF2, 0.50 (55%) in r²SCAN+rVV10, 0.35 (39%) in optB88-vdW and 0.16 (18%) in RPBE. On average rev-vdW-DF2 put the 7 from the gas 0.56 eV (77%) too low, the 5 splittings on the surface 0.29 eV (31%) too low and the 3 recombinations 0.28 eV (22%) too high. In rev-vdW-DF2, 29 differences between them of over 0.2 eV (0.87 on average) were 58% off, and 86% had the right sign. So rev-vdW-DF2 missed our pass mark (0.2 eV and 25%, with differences under 50% off and 85% right in sign). RPBE met it. Trends between faces are barely tested. No measured case had a halogen, a precursor or a large ligand, or was on Mo or a silicide.", "Against 9 binding energies of H, O and small molecules on Ru, Rh and Ir, derived from measurements, the mean absolute error was 0.33 eV (29% of the mean size) in rev-vdW-DF2, 0.49 (43%) in r²SCAN+rVV10, 0.33 (29%) in optB88-vdW and 0.29 (25%) in RPBE. In rev-vdW-DF2, all of them were too strong. RPBE's error is mostly that of NH₃ and two alkanes, which it binds too weakly or not at all. In rev-vdW-DF2, 7 differences between them of over 0.2 eV (0.61 on average) were 25% off, and 100% had the right sign. So rev-vdW-DF2 missed our pass mark (0.2 eV and 25%, with differences under 50% off and 85% right in sign). Trends between faces are barely tested. No measured case had a halogen, a precursor or a large ligand, or was on Mo or a compound."], "this_network": {"fragments": 48, "steps": {"with a saddle": 60, "with no saddle on their lowest proposed path": 3, "with an estimated top": 4, "dropped, since a fragment of theirs falls apart by itself": 2}, "layers": 8}, "how_steps_are_given": "Each functional's list is the reaction energy and the barrier (electronic, in eV), and log10 of the rate constant per second at 200, 300 and 400 °C. All are for the bare face, and count from reactants that lie apart, so crowding changes them. A rate is the constant times each reactant's coverage, and a landing's is for one site at its dose's pressure. The bonds and the prefactor are rev-vdW-DF2's, and the prefactor goes with the electronic barrier at 300 °C. The lists of fastest steps rank only scissions, chosen transfers and desorption, and not additions or most other reverse steps, which may be faster.", "cycle": {"simulation": "rev-vdW-DF2's at 400 °C", "outcome": "no growth of TiSi2", "route": "A closed route for one unit of film, which doesn't run at any useful rate. It's pieced together from the commonest steps in any of that simulation's cycles, with a preference for taking up a co-reactant and for ordinary by-products.", "net": {"reaction": "TiI4(g) + 2 SiCl4(g) + 6 H2(g) → TiSi2(s) + 8 HCl(g) + 4 HI(g)", "electronic energy, and free energy at 200, 300 and 400 °C with each gas at 1 bar, in eV": {"rev-vdW-DF2": [8.72, 6.32, 5.85, 5.37], "r²SCAN+rVV10": [9.38, 6.98, 6.51, 6.03], "optB88-vdW": [9.57, 7.17, 6.69, 6.22], "RPBE": [8.3, 5.91, 5.43, 4.96]}, "agreement": "The functionals agree on the sign at 300 °C, where they differ by up to 1.26 eV, or 21% of its mean size.", "by_other_methods": {"about": "Enthalpy at 298 K, partly from measurement. The gases and the solid's free atoms are in each method, in Gaussians, with rev-vdW-DF2's vibrations. The atoms condense by their elements' measured enthalpies of sublimation (CRC Handbook, 2000), and a compound forms from its elements in rev-vdW-DF2. It has no spin–orbit coupling, whose lowering of a heavy atom would put deposition further downhill. No rate or simulation uses it. Against the tabulated enthalpies of 12 reductions of gaseous halides and oxides by H₂, the mean absolute error was 0.46 eV (20% of the mean size) in ωB97M-V, 0.55 (23%) in ωB97M(2) and 0.35 (15%) in CCSD(T). So ωB97M-V missed our pass mark (0.5 eV and 15%). On the 26 reactions by which the slabs' methods were checked, the mean absolute error was 0.72 eV (21% of the mean size) in ωB97M-V, 0.85 (25%) in ωB97M(2) and 0.32 (9.4%) in CCSD(T). On the 3 that burn ligands, the mean absolute error was 1.68 eV (2.7% of the mean size) in ωB97M-V, 1.68 (2.7%) in ωB97M(2) and 0.32 (2.1%) in CCSD(T) (on the 1 that gave a value). No scored case had Rh or Ir.", "enthalpy_at_25_°C_eV": {"CCSD(T)": 8.04, "ωB97M-V": 7.46, "ωB97M(2)": 8.36}}}, "doses": [{"dose": "TiI4", "sum": "TiSi2(s) + TiI4(g) → 2 TiSi(s) + 4 I*", "steps": [{"step": "TiI4(g) → TiI4*", "rev-vdW-DF2": [-2.01, 0.0, 3.5, 3.5, 3.5], "r²SCAN+rVV10": [-2.07, 0.0, 3.5, 3.5, 3.5], "optB88-vdW": [-1.94, 0.0, 3.5, 3.5, 3.5], "RPBE": [-0.15, 0.0, -0.7, -0.7, -0.7]}, {"step": "TiI4* → TiI3* + I*, with no saddle by assumption", "note": "Many starts of TiI4* fell apart as they relaxed on the learned potential PET-MAD, so the simulation lets it split and rejoin with no saddle, beside any path that has one. DFT didn't test that.", "reaction_energy_eV": {"rev-vdW-DF2": -0.66, "r²SCAN+rVV10": -0.62, "optB88-vdW": -0.51, "RPBE": -0.58}}, {"step": "TiI3* → TiI2* + I*", "rev-vdW-DF2": [-0.39, 0.24, 9.9, 10.4, 10.7], "r²SCAN+rVV10": [-0.5, 0.29, 9.4, 10.0, 10.3], "optB88-vdW": [-0.39, 0.24, 10.0, 10.4, 10.7], "RPBE": [-0.57, 0.18, 10.6, 10.9, 11.1], "bonds_at_the_saddle": "Ti–I 3.08 Å", "log10_prefactor": 12.5}, {"step": "TiI2* → TiI* + I*", "rev-vdW-DF2": [-0.17, 0.41, 8.0, 8.7, 9.3], "r²SCAN+rVV10": [-0.29, 0.45, 7.6, 8.4, 9.0], "optB88-vdW": [-0.18, 0.41, 8.0, 8.8, 9.3], "RPBE": [-0.21, 0.45, 7.5, 8.4, 9.0], "bonds_at_the_saddle": "Ti–I 2.97 Å", "log10_prefactor": 12.4}, {"step": "TiI* → Ti* + I*", "rev-vdW-DF2": [0.5, 0.76, 4.2, 5.6, 6.6], "r²SCAN+rVV10": [0.49, 0.85, 3.2, 4.8, 5.9], "optB88-vdW": [0.58, 0.79, 3.8, 5.3, 6.3], "RPBE": [0.71, 1.06, 1.0, 2.9, 4.3], "bonds_at_the_saddle": "Ti–I 3.01 Å", "log10_prefactor": 12.3}, {"step": "Ti* → Ti(s)", "reaction_energy_eV": {"rev-vdW-DF2": 0.47, "r²SCAN+rVV10": 0.6, "optB88-vdW": 0.43, "RPBE": 0.49}}, {"step": "TiSi2(s) → TiSi(s) + Si*", "reaction_energy_eV": {"rev-vdW-DF2": 0.1, "r²SCAN+rVV10": 0.0, "optB88-vdW": -0.03, "RPBE": 0.07}}, {"step": "Ti(s) + Si* → TiSi(s)", "reaction_energy_eV": {"rev-vdW-DF2": -1.53, "r²SCAN+rVV10": -1.63, "optB88-vdW": -1.45, "RPBE": -1.49}}]}, {"dose": "SiCl4", "sum": "2 TiSi(s) + 2 SiCl4(g) → 2 TiSi2(s) + 8 Cl*", "steps": [{"step": "SiCl4(g) → SiCl4*", "times": "2", "rev-vdW-DF2": [-0.35, 0.0, 4.8, 4.8, 4.6], "r²SCAN+rVV10": [-0.36, 0.0, 4.8, 4.8, 4.6], "optB88-vdW": [-0.46, 0.0, 4.8, 4.8, 4.7], "RPBE": [0.19, 0.19, -0.5, 0.0, 0.5]}, {"step": "SiCl4* → SiCl3* + Cl*", "times": "2", "note": "Its top is the highest of several saddles.", "rev-vdW-DF2": [-1.21, 0.52, 6.8, 7.8, 8.4], "r²SCAN+rVV10": [-1.3, 0.63, 5.7, 6.8, 7.6], "optB88-vdW": [-1.15, 0.56, 6.4, 7.5, 8.2], "RPBE": [-0.62, 0.99, 1.8, 3.6, 4.9], "bonds_at_the_saddle": "Cl–Si 2.14 Å", "log10_prefactor": 12.4}, {"step": "SiCl3* → SiCl2* + Cl*", "times": "2", "rev-vdW-DF2": [-0.6, 0.35, 8.8, 9.5, 9.9], "r²SCAN+rVV10": [-0.65, 0.55, 6.8, 7.8, 8.5], "optB88-vdW": [-0.5, 0.42, 8.1, 8.8, 9.4], "RPBE": [-0.47, 0.42, 8.1, 8.9, 9.4], "bonds_at_the_saddle": "Cl–Si 2.39 Å", "log10_prefactor": 12.6}, {"step": "SiCl2* → SiCl* + Cl*", "times": "2", "rev-vdW-DF2": [-0.72, 0.4, 8.2, 9.0, 9.5], "r²SCAN+rVV10": [-0.73, 0.6, 6.2, 7.3, 8.0], "optB88-vdW": [-0.6, 0.45, 7.7, 8.5, 9.1], "RPBE": [-0.56, 0.66, 5.4, 6.7, 7.5], "bonds_at_the_saddle": "Si–Cl 2.38 Å", "log10_prefactor": 12.5}, {"step": "SiCl* → Cl* + Si*", "times": "2", "rev-vdW-DF2": [-0.18, 0.71, 5.0, 6.3, 7.2], "r²SCAN+rVV10": [-0.22, 0.82, 3.9, 5.4, 6.4], "optB88-vdW": [-0.23, 0.74, 4.7, 6.0, 7.0], "RPBE": [0.05, 0.78, 4.3, 5.7, 6.7], "bonds_at_the_saddle": "Si–Cl 2.57 Å", "log10_prefactor": 12.6}, {"step": "TiSi(s) + Si* → TiSi2(s)", "times": "2", "reaction_energy_eV": {"rev-vdW-DF2": -0.1, "r²SCAN+rVV10": 0.0, "optB88-vdW": 0.03, "RPBE": -0.07}}]}, {"dose": "H2", "sum": "6 H2(g) + 8 Cl* + 4 I* → 8 HCl(g) + 4 HI(g)", "steps": [{"step": "H2(g) → H2*", "times": "6", "rev-vdW-DF2": [-0.05, 0.0, 5.8, 5.7, 5.7], "r²SCAN+rVV10": [-0.04, 0.0, 5.8, 5.7, 5.7], "optB88-vdW": [-0.06, 0.0, 5.8, 5.7, 5.7], "RPBE": [0.01, 0.01, 5.8, 5.7, 5.7]}, {"step": "H2* → 2 H*", "times": "6", "note": "Its top is the highest of several saddles.", "rev-vdW-DF2": [-0.77, 0.18, 8.2, 8.5, 8.7], "r²SCAN+rVV10": [-0.99, 0.16, 8.4, 8.7, 8.9], "optB88-vdW": [-0.72, 0.2, 8.0, 8.4, 8.6], "RPBE": [-0.57, 0.27, 7.2, 7.7, 8.1], "bonds_at_the_saddle": "H–H 0.77 Å", "log10_prefactor": 10.1}, {"step": "Cl* + H* → HCl*", "times": "8", "rev-vdW-DF2": [1.66, 1.71, -4.5, -1.3, 0.9], "r²SCAN+rVV10": [1.87, 1.92, -6.7, -3.1, -0.7], "optB88-vdW": [1.63, 1.7, -4.3, -1.2, 1.0], "RPBE": [1.31, 1.49, -2.0, 0.7, 2.6], "bonds_at_the_saddle": "Cl–H 1.43 Å", "log10_prefactor": 13.7}, {"step": "HCl* → HCl(g)", "times": "8", "rev-vdW-DF2": [0.25, 0.25, 11.9, 12.2, 12.4], "r²SCAN+rVV10": [0.24, 0.24, 11.9, 12.2, 12.4], "optB88-vdW": [0.28, 0.28, 11.5, 11.9, 12.2], "RPBE": [0.01, 0.01, 13.0, 13.1, 13.1], "log10_prefactor": 14.4}, {"step": "H* + I* → HI*", "times": "4", "rev-vdW-DF2": [1.84, 1.86, -5.7, -2.2, 0.2], "r²SCAN+rVV10": [2.05, 2.08, -8.0, -4.1, -1.4], "optB88-vdW": [1.78, 1.8, -5.0, -1.7, 0.7], "RPBE": [1.52, 1.54, -2.2, 0.7, 2.7], "bonds_at_the_saddle": "I–H 1.65 Å", "log10_prefactor": 14.2}, {"step": "HI* → HI(g)", "times": "4", "rev-vdW-DF2": [0.26, 0.26, 11.8, 12.1, 12.3], "r²SCAN+rVV10": [0.26, 0.26, 11.9, 12.2, 12.4], "optB88-vdW": [0.3, 0.3, 11.3, 11.7, 12.0], "RPBE": [-0.07, 0.0, 13.0, 13.1, 13.1], "log10_prefactor": 14.4}]}]}, "competing_reactions": {"fastest_steps_of_each_reactant_and_ligand": {"TiI4*": [{"step": "TiI4* → TiI3* + I*", "rev-vdW-DF2": [-0.66, 0.03, 12.6, 12.7, 12.7], "r²SCAN+rVV10": [-0.62, 0.08, 12.0, 12.2, 12.3], "optB88-vdW": [-0.51, 0.13, 11.6, 11.8, 12.0], "RPBE": [-0.58, 0.06, 12.3, 12.4, 12.5], "bonds_at_the_saddle": "Ti–I 3.59 Å", "log10_prefactor": 12.9}, {"step": "TiI4* + Si* → TiI3* + SiI*", "rev-vdW-DF2": [-0.37, 0.41, 8.0, 8.7, 9.3], "r²SCAN+rVV10": [-0.27, 0.42, 7.9, 8.7, 9.3], "optB88-vdW": [-0.18, 0.37, 8.5, 9.2, 9.6], "RPBE": [-0.54, 0.13, 11.0, 11.2, 11.4], "bonds_at_the_saddle": "Ti–I 3.54 Å, I–Si 2.56 Å", "log10_prefactor": 12.4}, {"step": "TiI4* → TiI4(g)", "rev-vdW-DF2": [2.01, 2.01, -2.5, 1.0, 3.4], "r²SCAN+rVV10": [2.07, 2.07, -3.2, 0.4, 3.0], "optB88-vdW": [1.94, 1.94, -1.8, 1.6, 4.0], "RPBE": [0.15, 0.15, 13.0, 13.1, 13.1], "log10_prefactor": 18.6}], "SiCl4*": [{"step": "SiCl4* → SiCl4(g)", "rev-vdW-DF2": [0.35, 0.35, 12.5, 13.0, 13.1], "r²SCAN+rVV10": [0.36, 0.36, 12.5, 12.9, 13.1], "optB88-vdW": [0.46, 0.46, 11.4, 12.1, 12.5], "RPBE": [-0.19, 0.0, 13.0, 13.1, 13.1], "log10_prefactor": 16.1}, {"step": "SiCl4* → SiCl3* + Cl*", "values": "as above"}], "H2*": [{"step": "H2* → H2(g)", "rev-vdW-DF2": [0.05, 0.05, 11.1, 11.0, 11.0], "r²SCAN+rVV10": [0.04, 0.04, 11.2, 11.1, 11.0], "optB88-vdW": [0.06, 0.06, 11.0, 10.9, 10.9], "RPBE": [-0.01, 0.0, 11.7, 11.5, 11.4], "log10_prefactor": 11.5}, {"step": "H2* → 2 H*", "values": "as above"}, {"step": "H2* + I* → HI* + H*", "rev-vdW-DF2": [1.06, 1.43, -4.4, -2.0, -0.3], "r²SCAN+rVV10": [1.06, 1.42, -4.3, -1.8, -0.1], "optB88-vdW": [1.06, 1.52, -5.4, -2.7, -0.9], "RPBE": [0.95, 1.6, -6.2, -3.4, -1.5], "bonds_at_the_saddle": "H–H 1.28 Å, H–I 1.79 Å", "log10_prefactor": 10.6}]}, "the_precursor_alone": {"about": "One dose and purge of the precursor on the clean face at 400 °C, in rev-vdW-DF2's simulation.", "gases_given_off_less_taken_up_per_nm2": {"TiI4(g)": -0.99, "TiI3(g)": 0.54, "SiI2(g)": 0.014, "I2(g)": 0.013, "I(g)": 0.0056}, "left_on_each_nm2": {"Si*": 3.8, "I*": 2.2}, "one_of_its_routes": "TiI4(g) → TiI3(g) + I*", "steps": [{"step": "TiI4(g) → TiI4*", "values": "as above"}, {"step": "TiI4* → TiI3* + I*, with no saddle by assumption", "values": "as above"}, {"step": "TiI3* → TiI3(g)", "rev-vdW-DF2": [3.08, 3.08, -13.6, -8.1, -4.3], "r²SCAN+rVV10": [2.84, 2.84, -11.2, -6.1, -2.5], "optB88-vdW": [2.88, 2.88, -11.5, -6.4, -2.8], "RPBE": [1.33, 1.33, 4.9, 7.2, 8.8], "log10_prefactor": 18.9}]}, "by_thermodynamics": {"about": "Each reactant's most favourable overall reaction by itself or with the film, whatever its rate, among the calculated solids and this network's gases, by rev-vdW-DF2's free energy at 300 °C.", "TiI4": "none", "SiCl4": {"reaction": "TiSi2(s) + SiCl4(g) → 3 Si(s) + TiCl4(g)", "electronic energy, and free energy at 200, 300 and 400 °C with each gas at 1 bar, in eV": {"rev-vdW-DF2": [-0.27, -0.35, -0.36, -0.38], "r²SCAN+rVV10": [-0.23, -0.3, -0.32, -0.34], "optB88-vdW": [-0.7, -0.78, -0.79, -0.81], "RPBE": [-0.36, -0.43, -0.45, -0.47]}, "agreement": "The functionals agree on the sign at 300 °C, where they differ by up to 0.47 eV, or 98% of its mean size."}, "H2": "none"}, "decomposition_in_the_gas": {"method": "Single points in Gaussian bases in our DFT code, on PBE0-D3(BJ) structures, for the single steps that a search with the learned potential OrbMol-v2 found likeliest. Saddles have transition-state theory's rates, and bonds that break without one a ceiling, from rejoining at every collision. The rates are for 10 Pa of the vapour in 100 Pa of N2, and are forward ones alone, so less is lost where the products rejoin. Surfaces, chains and routes of several steps aren't counted, and can be far faster. Against 5 measured rates of silanes' and aluminium alkyls' eliminations at high pressure, the rates were off by a mean factor of 18.1 in ωB97M-V, 19.8 in PBE0-D3(BJ) and 86.0 in r²SCAN-D4. As free-energy barriers, in ωB97M-V, 8 differences between them of over 0.2 eV (0.68 on average) were 29% off, and 100% had the right sign. So ωB97M-V missed our pass mark (tenfold, with differences under 50% off and 85% right in sign). No transition metal's rate was checked, nor the slowing at low pressure. These rates aren't in the simulation.", "TiI4": {"fastest_at_400_°C": "TiI4 → TiI3 + I", "doubts": ["Some of these results are doubtful; see the notes after them."], "log10 of a ceiling on the calculated channels' forward rate per second at 200, 300 and 400 °C": {"ωB97M-V": [-5.8, -2.7, -0.6], "PBE0-D3(BJ)": [-9.5, -5.7, -3.1], "r²SCAN-D4": [-12.3, -7.9, -4.9], "ωB97M(2)": [-12.8, -8.3, -5.2], "CCSD(T)": [-11.4, -7.2, -4.3]}, "notes_on_the_results": {"doubts": ["ωB97M-V's energy of TiI4 → TiI3 + I is 59 kJ/mol below CCSD(T)'s 280 (both electronic), so the main value is unsure."]}}, "SiCl4": {"fastest_at_400_°C": "SiCl4 → SiCl3 + Cl", "log10 of a ceiling on the calculated channels' forward rate per second at 200, 300 and 400 °C": {"ωB97M-V": [-33.7, -25.2, -19.3], "PBE0-D3(BJ)": [-31.8, -23.6, -18.0], "r²SCAN-D4": [-31.6, -23.5, -17.9], "ωB97M(2)": [-33.3, -24.9, -19.1], "CCSD(T)": [-32.7, -24.4, -18.6]}}, "H2": {"fastest_at_400_°C": "H2 → 2 H", "log10 of a ceiling on the calculated channels' forward rate per second at 200, 300 and 400 °C": {"ωB97M-V": [-39.8, -31.6, -25.8], "PBE0-D3(BJ)": [-38.0, -30.1, -24.5], "r²SCAN-D4": [-39.4, -31.3, -25.6], "ωB97M(2)": [-39.8, -31.6, -25.8], "CCSD(T)": [-40.2, -31.9, -26.1]}}}}, "simulated_growth": {"about": "Simulated every 25 °C. Growth is the metal's atoms a nm² in the last cycle, and counts from 0.15. It's unlimited, as in chemical vapour deposition, if it's over 30 or if a dose of the precursor by itself still deposits over a quarter as much after 200 to 1,900 s of it, on the shared steps, which lack any traps or routes that this cycle's add. That deposit may then still be changing, by tenfold or more. What one reactant deposits otherwise is named at about that share, and etching is a net loss of the metal. Such rates assume an endless supply of gas. Self-limited growth needn't be saturated, since the cycle may clear the residues that stop a reactant by itself. A window is where growth is self-limited, the metal's share of the deposit is within 9 at.% of the film's, the precursor doesn't go on depositing with its residues, and no foreign solid is named. One is named only if it's favoured at the end of every dose (in unlimited growth, of the precursor's), among the elements and the incomplete set of compounds, nearly all binary, that were calculated. The face also has to hold over one atom a nm² of each of its foreign elements, even if only in whole ligands, so a solid may be favoured within a window too. Of several, the one that gains most for each of its atoms is named, though another may be more stable. All four functionals put every checked deposition from a halide, a carbonyl or RuO4 too far uphill, by about half of its enthalpy's mean size, so a lack of growth, or etching, may be false even where they agree.", "doubt": "Up to 400 °C the film is etched as TiI3 (which is assumed to be as volatile as TiBr3) in only some functionals (400 °C in RPBE), so that may be their error.", "rev-vdW-DF2": {"outcomes": {"50 to 450 °C": "no growth of TiSi2", "475 to 550 °C": "etching", "575 to 650 °C": "etching; a dose converts or removes nearly all of the main solid within reach, so the amounts may depend on that assumed depth"}, "°C": [100, 150, 200, 250, 300, 350, 400], "Ti in a cycle": [0, 0, 0, 0, 0.012, 0.022, 0.012], "Si in a cycle": [0, 0, 0, 0, 0.011, 0.021, 0.012], "Ti from the precursor alone": [0.014, 0, 0, 0, 0, -0.016, "etches all within reach"], "at_400_°C_where_the_cycles_give_no_growth": {"left_on_each_nm2": {"Si*": 3.8, "I*": 1.5}, "most_limiting_step": "H* + I* → HI*, in the dose and purge of H2. Its barrier on the bare face is 1.86 eV. Made ten times faster both ways, it raises the growth a few cycles later from 0.012 to 0.069, the most of 14 tried that pile up no residue. Over the last 20 of 200 more cycles the mean growth is 0.063 with that haste, and 0.012 without."}}, "r²SCAN+rVV10": {"outcomes": {"50 to 225 °C": "no growth of TiSi2", "250 °C": "no growth of TiSi2; a dose converts or removes nearly all of the main solid within reach, so the amounts may depend on that assumed depth", "275 to 400 °C": "no growth of TiSi2", "425 to 500 °C": "etching", "525 to 650 °C": "etching; a dose converts or removes nearly all of the main solid within reach, so the amounts may depend on that assumed depth"}, "°C": [100, 150, 200, 250, 300, 350, 400], "Ti in a cycle": [0, 0, 0, -0.013, -0.011, -0.024, -0.15], "Si in a cycle": [0, 0, 0, 0, -0.022, -0.049, -0.3], "Ti from the precursor alone": [0, 0, 0, -0.015, -0.013, "etches all within reach", "etches all within reach"], "still_changing_in_the_last_cycle": "275 to 300 °C", "at_400_°C_where_the_cycles_give_no_growth": {"left_on_each_nm2": {"Si*": 11, "I*": 3.6, "SiI*": 0.22}}}, "optB88-vdW": {"outcomes": {"50 to 425 °C": "no growth of TiSi2", "450 to 500 °C": "etching", "525 to 650 °C": "etching; a dose converts or removes nearly all of the main solid within reach, so the amounts may depend on that assumed depth"}, "°C": [100, 150, 200, 250, 300, 350, 400], "Ti in a cycle": [0, 0, 0, 0, 0.0088, 0, -0.029], "Si in a cycle": [0, 0, 0, 0, 0.0084, 0, -0.059], "Ti from the precursor alone": [0.0084, 0, 0, 0, 0, -0.026, "etches all within reach"], "at_400_°C_where_the_cycles_give_no_growth": {"left_on_each_nm2": {"Si*": 3.8, "I*": 1.3}}}, "RPBE": {"outcomes": {"50 to 375 °C": "no growth of TiSi2", "400 to 575 °C": "etching", "600 to 650 °C": "no growth of TiSi2"}, "°C": [100, 150, 200, 250, 300, 350, 400], "Ti in a cycle": [0, 0, -0.013, -0.011, -0.018, -0.056, -0.15], "Si in a cycle": [0, 0, 0, -0.023, -0.036, -0.11, -0.3], "Ti from the precursor alone": [0, 0, -0.011, -0.014, -0.026, "etches all within reach", "etches all within reach"], "still_changing_in_the_last_cycle": "225 °C", "at_375_°C_where_the_cycles_give_no_growth": {"left_on_each_nm2": {"Si*": 3.8}}}, "rev-vdW-DF2, if every adsorbate crowds every other": {"50 to 425 °C": "no growth of TiSi2", "450 to 525 °C": "etching", "550 to 650 °C": "etching; a dose converts or removes nearly all of the main solid within reach, so the amounts may depend on that assumed depth"}, "rev-vdW-DF2, if a metal atom can join or leave the film with one halogen, as at a kink": {"50 to 450 °C": "no growth of TiSi2", "475 to 550 °C": "etching", "575 to 650 °C": "etching; a dose converts or removes nearly all of the main solid within reach, so the amounts may depend on that assumed depth"}}, "one_simulated_cycle": {"about": "Cycle 100 of rev-vdW-DF2's simulation at 400 °C, on each nm². Only the largest amounts are given.", "doses": [{"dose": "TiI4", "gases_given_off_less_taken_up": {"TiI4(g)": -0.7, "TiI3(g)": 0.69, "I2(g)": 0.0078}, "left_after_its_purge": {"Si*": 3.7, "I*": 2.2}, "change_in_solids": {}}, {"dose": "SiCl4", "gases_given_off_less_taken_up": {"SiCl4(g)": -0.016}, "left_after_its_purge": {"Si*": 3.7, "I*": 2.2}, "change_in_solids": {"TiSi2(s)": 0.063, "TiSi(s)": -0.039}}, {"dose": "H2", "gases_given_off_less_taken_up": {"HI(g)": 0.72, "H2(g)": -0.39, "HCl(g)": 0.055}, "left_after_its_purge": {"Si*": 3.8, "I*": 1.5}, "change_in_solids": {"TiSi2(s)": -0.07, "TiSi(s)": 0.067}}]}, "simulated_window_up_to_400_°C": {"rev-vdW-DF2": "none", "r²SCAN+rVV10": "none", "optB88-vdW": "none", "RPBE": "none", "agreement": "No functional has one.", "rev-vdW-DF2, if every adsorbate crowds every other": "none", "rev-vdW-DF2, if a metal atom can join or leave the film with one halogen, as at a kink": "none"}}